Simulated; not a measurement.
{"formula": "Ta2O5", "space_group": "Pmma", "property": "orbital make-up of the electronic states", "method": {"name": "r²SCAN, with Löwdin's projections of the states", "program": "our DFT code", "known_error": "In our tests on 61 crystals, our DFT code and VASP agreed within 0.05 eV on a centre and 1 point on a share nine times in ten, but another choice of orbitals often changes a share by 10 to 60% of itself, and typically moves a centre by 0.1 eV, or by 0.3 for an early metal's d and 0.7 for a metal's p."}, "notes": ["Our DFT code projects the states on free atoms' orbitals, made orthogonal by Löwdin's method, and our own script averages over energy, so counts and shares are approximate.", "A shell's centre is the mean energy of the middle 80% of its filled states, over all its element's atoms, and its marks are the means around their 10% and 90% points. Its count includes its share of the bonds, so a formally empty shell has one too.", "What a shell has below the lowest energy that is counted, as in the 2s bands of N, O and F, is left out, so its count can be short.", "Energies are from the valence-band top, and states are counted down to −12 eV. A shell may have gaps between its marks, so its centre is a mean and needn't be a level. Weight in a distant band can pull a mark far out, and the centre too.", "The shares of the highest filled and the lowest empty state are means over any states that are degenerate with them. Those within 0.3 eV can differ, since a flatter band nearby can outweigh that state.", "The rest of the states lies in shells that aren't named, such as most elements' outer s, or in no orbital, as between the atoms. Most metals' empty p shells aren't projected on, so their neighbours' counts and shares take in part of that weight.", "These states are calculated without spin–orbit coupling, which would split Ta 5d.", "The remaining notes are on the crystal's structure and ground state.", "The gap in r²SCAN is typically 20 to 30% too narrow, by our tests."], "caution": "The crystal's structure or ground state is in some doubt; see the notes after the results.", "structure": {"cell": {"a": 7.337, "b": 3.841, "c": 6.178}, "sites": [["Ta", "2a", 0, 0, 0], ["Ta", "2e", 0.25, 0, 0.4677], ["O", "2b", 0, 0.5, 0], ["O", "2e", 0.25, 0, 0.1238], ["O", "2f", 0.25, 0.5, 0.4335], ["O", "4i", 0.0644, 0, 0.6871]], "relaxed_in": "r²SCAN", "starting_structure": "a calculated one from the Materials Project"}, "values": {"filled_shells": {"Ta 5d": {"electrons_per_atom": 2.3, "centre_eV": -4.23, "lower_mark_eV": -5.9, "upper_mark_eV": -2.1}, "O 2p": {"electrons_per_atom": 4.9, "centre_eV": -2.89, "lower_mark_eV": -5.5, "upper_mark_eV": -0.8}}, "shares_within_0.3_eV_of_the_valence_band_top_percent": {"O 2p": 99, "Ta 5d": 1, "the rest": 1}, "shares_within_0.3_eV_of_the_conduction_band_bottom_percent": {"Ta 5d": 97, "O 2p": 3}, "shares_of_the_highest_filled_state_percent": {"O 2p": 99}, "shares_of_the_lowest_empty_state_percent": {"Ta 5d": 100}}, "ground_state": {"method": "r²SCAN", "program": "our DFT code", "energy_above_hull_meV_per_atom": 43, "magnetic_order": "none"}, "notes_on_the_results": {"notes": ["The remaining notes are on the crystal's structure and ground state.", "The crystal lies 43 meV per atom above another structure of this formula, one built by analogy with a form of Nb₂O₅, in space group C2/c.", "Another structure of this formula, one from the Materials Project in space group C2/m, lies 29 meV per atom below the crystal."]}, "run_times": {"this_property": ["Our DFT code, r²SCAN single point with density of states (14 atoms, 112 k-points, 1,080-point k-mesh for the density of states): 20 s on 16 vCPUs (Intel Xeon)."]}}